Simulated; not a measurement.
{"formula": "RuAl", "space_group": "Pm-3m", "property": "the elastic constants, and the bulk, shear and Young's moduli", "method": {"name": "small strains, starting from the crystal as relaxed in PBE", "program": "our DFT code", "run_in": "PBE", "as_run": ["Our DFT code strained the relaxed crystal, in PBE."], "in_general": "The cell is strained slightly along each independent direction, its atoms are relaxed, and the elastic constants are read from the stresses, in the ground state's own method and magnetic order. The moduli are Hill's means for a dense polycrystal at 0 K. They say how a perfect crystal gives at first, and nothing of when it yields or breaks. Our DFT code, VASP or ABINIT gives the forces and stresses, and our own scripts fit the constants to them. Outside our DFT code they also relax the atoms, and they correct VASP's stress for its cutoff."}, "notes": ["Our DFT code strained the relaxed crystal, in PBE."], "values": {"bulk_modulus_in_GPa": 205, "shear_modulus_in_GPa": 106, "Young's_modulus_in_GPa": 271}, "structure": {"cell": {"a": 3.004}, "sites": [["Ru", "1a", 0, 0, 0], ["Al", "1b", 0.5, 0.5, 0.5]], "relaxed_in": "PBE", "starting_structure": "a measured one from the Crystallography Open Database"}, "notes_on_the_results": {"notes": ["Elastic constants in GPa (atoms relaxed under strains of about 2%): C₁₁ = 317, C₁₂ = 149, C₄₄ = 124.", "A polycrystal, by Hill's mean: bulk modulus 205 GPa, shear modulus 106 GPa, Young's modulus 271 GPa, Poisson's ratio 0.28."]}, "run_times": {"this_calculation": ["Our DFT code, PBE relaxation in a fixed cell for the elastic constants, 2 runs (2 atoms, 27×27×27 k-mesh, 1 step): 7 to 9 s each on 16 vCPUs."]}}